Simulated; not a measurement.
{"formula": "Na2Ti2As2O", "space_group": "I4/mmm", "property": "phonon spectrum", "method": {"name": "harmonic phonons by finite displacements in r²SCAN", "program": "The DFT code for the forces and phonopy 4.13 for the interpolation, with our own scripts for the force constants and sums", "known_error": "In our tests of r²SCAN on magnetic insulators, mostly with a U, the highest optical frequency at Γ, without any longitudinal shift, was typically 1% from the measured one and at worst 35% (17 crystals), and the entropy, which lacks the spins' part, up to 22% too low (4)."}, "notes": ["The force constants are from frozen waves at 8 distinct wavevectors, on a superlattice that is at least 11 Å across.", "In its magnetic state the force constants repeat in a cell 2 times the primitive one, in which modes are counted.", "The modes are counted in a larger cell than the crystal's primitive one, and each wave holds several of the crystal's own. So Γ, the zone's boundary and a wave that doubles the cell are here the larger cell's, and no frequency counts as the crystal's value at one of those.", "The sums over the modes are given whether or not the crystal survives to each temperature, and leave out anharmonicity, thermal expansion and the spins' part.", "An instability between the calculated wavevectors could be missed, as could a weak one to a uniform strain.", "The Debye temperature is that of a Debye spectrum with the same mean frequency, and can lie far from the usual one, which rests on the sound waves.", "Wavevectors q are in the reciprocal axes of the conventional cell.", "The remaining notes are on the crystal's structure and ground state.", "r²SCAN can choose the wrong magnetic order, or give one to a crystal that really has none."], "caution": "Some of these results are doubtful; see the notes after them.", "structure": {"cell": {"a": 4.065, "c": 15.22}, "sites": [["Na", "4e", 0, 0, 0.1811], ["Ti", "4c", 0, 0.5, 0], ["As", "4e", 0, 0, 0.3818], ["O", "2a", 0, 0, 0]], "relaxed_in": "r²SCAN", "starting_structure": "a calculated one from the Materials Project"}, "values": {"has_imaginary_modes": false, "highest_frequency_cm-1": 574, "dispersion_in_the_larger_cell_cm-1": {"(ζ, 0, 0)": {"ζ = 0": [0, 0, 0, 100, 110, 116, 123, 123, 133, 136, 140, 141, 146, 148, 148, 150, 157, 166, 167, 171, 174, 174, 177, 177, 181, 183, 188, 197, 198, 201, 207, 228, 259, 259, 267, 314, 319, 420, 510, 510, 554, 555], "ζ = 1/2*": [93, 94, 113, 116, 116, 117, 133, 136, 136, 139, 140, 141, 144, 145, 145, 146, 147, 149, 161, 164, 172, 176, 177, 177, 180, 190, 196, 202, 205, 212, 230, 230, 238, 250, 252, 253, 312, 312, 493, 501, 543, 574], "ζ = 1": [40, 40, 69, 100, 105, 105, 110, 116, 137, 141, 146, 148, 148, 148, 148, 155, 157, 167, 168, 171, 172, 174, 174, 175, 176, 183, 188, 198, 199, 201, 207, 228, 259, 259, 267, 318, 319, 419, 510, 510, 554, 554]}, "(ζ, ζ, 0)": {"ζ = 0": [0, 0, 0, 100, 110, 116, 123, 123, 133, 136, 140, 141, 146, 148, 148, 150, 157, 166, 167, 171, 174, 174, 177, 177, 181, 183, 188, 197, 198, 201, 207, 228, 259, 259, 267, 314, 319, 420, 510, 510, 554, 555], "ζ = 1/4*": [72, 79, 82, 100, 109, 118, 130, 132, 132, 133, 140, 145, 146, 148, 152, 155, 157, 160, 162, 164, 172, 179, 183, 183, 184, 189, 191, 194, 199, 212, 229, 231, 245, 264, 269, 271, 328, 330, 522, 533, 538, 552], "ζ = 1/2": [40, 40, 69, 100, 105, 105, 110, 116, 137, 141, 146, 148, 148, 148, 148, 155, 157, 167, 168, 171, 172, 174, 174, 175, 176, 183, 188, 198, 199, 201, 207, 228, 259, 259, 267, 318, 319, 419, 510, 510, 554, 554]}, "(0, 0, ζ)": {"ζ = 0": [0, 0, 0, 100, 110, 116, 123, 123, 133, 136, 140, 141, 146, 148, 148, 150, 157, 166, 167, 171, 174, 174, 177, 177, 181, 183, 188, 197, 198, 201, 207, 228, 259, 259, 267, 314, 319, 420, 510, 510, 554, 555], "ζ = 1/2*": [27, 27, 47, 100, 111, 113, 113, 115, 139, 139, 143, 144, 147, 149, 150, 151, 153, 167, 168, 172, 172, 175, 175, 180, 181, 181, 183, 196, 198, 205, 205, 228, 259, 259, 267, 316, 319, 419, 510, 510, 554, 554], "ζ = 1": [40, 40, 69, 100, 105, 105, 110, 116, 137, 141, 146, 148, 148, 148, 148, 155, 157, 167, 168, 171, 172, 174, 174, 175, 176, 183, 188, 198, 199, 201, 207, 228, 259, 259, 267, 318, 319, 419, 510, 510, 554, 554]}}, "density_of_states": {"bin_width_cm-1": 40, "percent_of_modes": [0, 3, 11, 27, 25, 11, 6, 4, 1, 1, 0, 0, 3, 5, 1]}, "mean_frequency_cm-1": 209, "mean_frequency_by_element_cm-1": {"Na": 156, "Ti": 217, "As": 149, "O": 419}, "debye_temperature_of_the_mean_frequency_K": 401, "widest_gap_cm-1": 73, "branch_groups": [{"branches": 38, "range_cm-1": [0, 420], "kinetic_energy_percent": {"Na": 32, "As": 32, "Ti": 31}}, {"branches": 4, "range_cm-1": [493, 574], "kinetic_energy_percent": {"O": 93}}], "zero_point_energy_meV_per_atom": 38.9, "vibrational_free_energy_meV_per_atom": {"50 K": 39, "100 K": 36, "200 K": 20, "298 K": -5, "600 K": -126, "1000 K": -344}, "vibrational_entropy_J_per_K_mol_atoms": {"50 K": 2.0, "100 K": 8.6, "200 K": 20.7, "298 K": 29.3, "600 K": 45.8, "1000 K": 58.3}, "isochoric_heat_capacity_J_per_K_mol_atoms": {"50 K": 5.3, "100 K": 13.9, "200 K": 20.4, "298 K": 22.5, "600 K": 24.3, "1000 K": 24.7}, "isochoric_specific_heat_at_298_K_J_per_g_K": 0.513, "mean_on_site_force_constant_N_per_m": {"Na": 34, "Ti": 155, "As": 108, "O": 188}, "rms_displacement_along_one_axis_at_298_K_Å": {"Na": 0.127, "Ti": 0.084, "As": 0.085, "O": 0.092}, "rms_displacement_along_one_axis_at_0_K_Å": {"Na": 0.07, "Ti": 0.045, "As": 0.041, "O": 0.057}, "rms_displacement_by_axis_at_298_K_Å": {"Na": {"c": 0.123, "perpendicular to c": 0.129}, "Ti": {"c": 0.093, "perpendicular to c": 0.079}, "As": {"c": 0.084, "perpendicular to c": 0.085}, "O": {"c": 0.127, "perpendicular to c": 0.068}}}, "ground_state": {"method": "r²SCAN", "program": "dft", "energy_above_hull_meV_per_atom": 0, "magnetic_order": "antiferromagnetic"}, "notes_on_the_results": {"notes": ["With so small a gap the electrons are smeared by 0.15 eV, as a metal's are, which can put some of them across it.", "The band gap in r²SCAN is too small for Born charges, so the LO–TO splitting is left out near Γ, and the top of each band of modes may be too low. So may the highest frequency, and any gap between the bands may be too wide or not be real.", "At Γ the optical modes are at 100, 110, 116, 123 (×2), 133, 136, 140, 141, 146, 148 (×2), 150, 157, 166, 167, 171, 174, 174, 177, 177, 181, 183, 188, 197, 198, 201, 207, 228, 259, 259, 267, 314, 319, 420, 510, 510, 554 and 555 cm⁻¹.", "On the zone's boundary, where a wave doubles the cell, the lowest mode at each point is 40 cm⁻¹ at q = (0, 0, 1), 67 cm⁻¹ at q = (1/4, 1/4, 0), 73 cm⁻¹ at q = (1/4, 1/4, 1/2), 80 cm⁻¹ at q = (1/4, 1/4, 1) and 94 cm⁻¹ at q = (1/2, 0, 1/2). The softest has 49% of its kinetic energy on As and 37% on Ti, and moves the atoms mostly perpendicular to c.", "The forces are those of its calculated antiferromagnetic order at 0 K.", "The dispersion's lines are in the reciprocal axes of the conventional cell, and run from Γ up to the wave that doubles the cell in which modes are counted, so each point also has the modes that are folded onto it. A point with * is interpolated, which is least sure for the lowest branches, and can make a real mode imaginary. The moments make some equivalent directions unlike. Each line is only one of those, and its indices don't say which. Without the LO–TO splitting, its longitudinal modes may be too low at ζ = 0, and any interpolated point is less sure.", "The remaining notes are on the crystal's structure and ground state.", "In its magnetic order, a distortion shifts atoms by up to 0.03 Å, which is averaged out in the structure that is given.", "Without a U, the gap in r²SCAN of a compound with moments on an open d shell can be several times too narrow."]}, "run_times": {"this_property": ["r²SCAN single point, 118 runs (spin-polarised): from 46 s to 4.3 min (both of those: 28 atoms, 96 k-points) on 16 vCPUs, summing to 4.6 h.", "phonopy, phonon spectrum and thermal properties from given force constants (14 atoms): 2 s on 4 vCPUs (AMD EPYC).", "phonopy, phonon density of states from given force constants (14 atoms): 2 s on 4 vCPUs (AMD EPYC).", "phonopy, phonon dispersion from given force constants (14 atoms): 1 s on 4 vCPUs (AMD EPYC).", "Together these used 73 vCPU-hours."]}}